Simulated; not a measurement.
{"formula": "C6H4N2O2S", "space_group": "P2_1/c", "property": "spin–orbit splittings at the band edges", "method": {"name": "r²SCAN with spin–orbit coupling", "program": "dft", "known_error": "In our tests on 11 semiconductors with no atom heavier than tellurium, r²SCAN's split-off energies were typically 5% under the measured ones (in Carrier and Wei, arXiv:cond-mat/0403409), while its gaps are usually too narrow, and its spin splittings have had only one test against measurement (Sakano et al., arXiv:1205.3005)."}, "notes": ["The bands, and so the gap, were made self-consistent with spin–orbit coupling, with no atom moved.", "The crystal has an inversion, which with time reversal keeps every level twofold, so no band's spins are split.", "Coordinates of k are in the reciprocal axes of the conventional cell.", "The remaining notes are on the crystal's structure and ground state.", "In a crystal of molecules, the gap in r²SCAN+rVV10 was typically 35 to 45% narrower than by G₀W₀ in our tests."], "structure": {"cell": {"a": 5.084, "b": 19.935, "c": 6.837, "beta": 100.98}, "sites": [["C", "4e", 0.0244, 0.1952, 0.1086], ["C", "4e", 0.0452, 0.2337, 0.6178], ["C", "4e", 0.1071, 0.6324, 0.9482], ["C", "4e", 0.1488, 0.1257, 0.6548], ["C", "4e", 0.1682, 0.0925, 0.1585], ["C", "4e", 0.2494, 0.1915, 0.6985], ["H", "4e", 0.1933, 0.5549, 0.5073], ["H", "4e", 0.261, 0.5974, 1.0134], ["H", "4e", 0.2519, 0.0788, 0.694], ["H", "4e", 0.4445, 0.2057, 0.7797], ["O", "4e", 0.1734, 0.6983, 0.9728], ["O", "4e", 0.2413, 0.158, 0.1949], ["N", "4e", 0.0835, 0.595, 0.442], ["N", "4e", 0.1768, 0.6589, 0.4766], ["S", "4e", 0.3649, 0.0277, 0.234]], "relaxed_in": "r²SCAN+rVV10", "starting_structure": "a measured one from the Crystallography Open Database"}, "values": {"r²SCAN_gap_without_the_coupling_eV": 2.83, "r²SCAN_gap_with_the_coupling_eV": 2.83, "valence_top_at": "zone-boundary point k = (0.5, 0, 0)", "conduction_bottom_at": "zone-boundary point k = (0.5, 0, 0)", "valence_spin_splitting_meV": 0, "valence_spin_splitting_coefficient_α_eV_Å": 0, "conduction_spin_splitting_meV": 0, "conduction_spin_splitting_coefficient_α_eV_Å": 0}, "ground_state": {"method": "r²SCAN+rVV10", "program": "dft", "energy_above_hull_meV_per_atom": 356, "magnetic_order": "none"}, "notes_on_the_results": {"notes": ["Without the coupling, neither edge is a threefold level that lies clear of the other bands, so no split-off energy is given."]}, "run_times": {"this_property": ["r²SCAN single point, 2 runs (60 atoms): 21 s (16 k-points) and 29 s (72 k-points) on 16 vCPUs (Intel Xeon).", "r²SCAN single point with band energies, 2 runs (60 atoms, 16 k-points): 20 s (bands at 6 k-points) and 38 s (bands at 51 k-points) on 16 vCPUs (Intel Xeon).", "r²SCAN+SOC single point with band energies (60 atoms, 16 k-points, with a search for the band edges over many further k-points): 50 s on 16 vCPUs (Intel Xeon).", "Together these used 42 vCPU-minutes."]}}